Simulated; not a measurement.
{"what": "Modifying a surface, as before an etch: added Cl, on bare InP(110)", "coverage": "8 Cl atoms in the cell, which is 5.4 per nm², or 4/3 for each (1×1) cell of the unreconstructed face", "series": "The coverage changes, through 2, 4, 6, 8, 12, 16, 18 and 24 in the cell.", "method": "Plane-wave PAW DFT in our DFT code, with a smooth cutoff centred on 570 eV, a Γ-centred 3×3 mesh, a dipole correction, and Gaussian smearing of 0.02 eV, extrapolated to zero. Slabs and gases were relaxed in r²SCAN+rVV10. RPBE, rev-vdW-DF2 and HSE06 are single points on the r²SCAN+rVV10 structures and lattice, and of those only rev-vdW-DF2 has dispersion. The cell keeps the untreated lattice, so a modified layer can be strained. Energies have no zero-point, thermal or spin–orbit terms, and none is a barrier. Each slab's energy had a search for lower electronic states, spin-polarised ones included (a lighter one in HSE06). Each gas is the lowest of a few shapes, in each functional's own lowest spin, which needn't be the measured ground state.", "starting_surface": "In₃₀P₃₀, over 147.0 Å². The slab was cut from the bulk crystal, with 5 atomic layers and a bare, relaxed back. The lowest 2 are held.", "search": "Basin hopping with short anneals, on the learned potentials PET-MAD-XS and PET-MAD-S (1.6), which have no spin, tried 6,892 structures, with the added atoms on the surface, in its bonds and beneath it. From the lowest, 200 more were tried on another learned potential. The lowest structures on like materials, at a lower coverage (repeated at other sites), at a neighbouring coverage (after a further search) and with other added elements were also tried here, first on a learned potential. The structure shown was missed by this coverage's own search, and found by a further search from a neighbouring coverage's lowest. The surface's own atoms could move, but none was added or lost. A structure didn't count if a molecule had come off, if two like added atoms had bonded, if one lay among the held atoms, or if it stood over 6 Å above the starting top. DFT calculated 25 of them and relaxed 14, with PET-MAD-S choosing the optimiser's steps. The lowest in this cell needn't be the real surface's form, nor one that it can reach.", "known_errors": "This kind's check against measurements passed for structures, and missed for energies and levels. In r²SCAN+rVV10, 25 bond lengths of adatoms on metals, Si and Ge were off by a mean 1.3% (0.03 Å), and the commonest site was right in all 30 layers, though for I on Ni(100) the lowest structure was a rebuilt one, and not the measured overlayer. It overbound H, O, Cl and I on metals by a mean 12% of the bond to the free atom (0.41 eV in 14 cases, against a mark of 8%), and by 28% in the four with a halogen. On those 14, rev-vdW-DF2 erred by 12% and RPBE by 5%. They take the lowest calculated coverage, which can be below the measured one. In r²SCAN+rVV10, eight changes of a work function, ionisation energy or electron affinity were off by a mean 38% (0.51 eV, against a mark of 25%), and 11 of 12 measured signs were right. The largest error was 87% (2.6 eV), for O on diamond, where the search found a rebuilt layer that the real surface needn't have. No binding energy was checked on a semiconductor. Against nine measured enthalpies of reactions among main-group gases, the bare electronic energies were off by a mean 2% (0.16 eV) in r²SCAN+rVV10, 8% in RPBE, 5% in rev-vdW-DF2 and 2% in HSE06. Against four of tungsten's fluorides, which also lack spin–orbit coupling, r²SCAN+rVV10 overbound by a mean 7% (0.9 eV). Removal energies haven't been checked against measurements, and aren't etch rates. They can jump by several eV between coverages, with how well the hole heals. Of about 1,600 whose remaining atoms another calculation also reached, a fifth were over 10% lower with the rest in its lowest known form. RPBE's removal energies can be far below the others'. In one test each on Si, TiN and HfO₂, relaxing the slabs in RPBE at its own volume raised them by 1, 5 and 19% (up to 0.65 eV), which closed under a fifth of that difference. A second search, twice as hard and from another seed, ended over 0.05 eV a cell above or below the first in 3 of 78 plain overlayers, and in 33 of 76 rebuilt layers. Those 33 differed by a median 3% of the mean reaction energy (0.04 eV), and four by over 10%. On the same structures and one k-point, VASP differed from our DFT code by a mean 0.7% in both 173 reaction energies (0.01 eV) and 100 removal energies (0.03 eV). Lower structures can still have been missed. A rebuilt layer's shift of levels depends on the structure that its search ended in, which all the methods share. In 76 such layers a second search moved it by a mean 22% (0.24 eV) in r²SCAN+rVV10, and by up to 2 eV, with a change of sign. It moved 78 plain overlayers' shifts by a mean 4%, and seven of those by 0.05 to 0.5 eV.", "lowest_structure_in_r²SCAN+rVV10": "Back bonds broken in the cell: 8. Added atoms that lie beneath a neighbour: 1. Atoms other than H, N, O, S and halogens that lie over 1.2 Å from the starting places that they best match: 3 In (up to 4.5 Å; 1 lifted by over 1.5 Å, and at most 3.2) and 3 P (up to 6.2 Å). New bonds among the surface's own atoms: 5 P–P.", "reaction_energies_eV (negative is downhill)": [{"reaction": "1/2 Cl₂(g) → Cl(surface)", "mean_from_the_starting_surface": {"r²SCAN+rVV10": -2.04, "RPBE": -1.61, "rev-vdW-DF2": -1.88, "HSE06": -1.8}, "methods_on_its_sign": "they agree", "mean_from_6_to_8_in_the_cell": {"r²SCAN+rVV10": -1.96, "RPBE": -1.59, "rev-vdW-DF2": -1.81, "HSE06": -1.79}}, {"reaction": "Cl(g) → Cl(surface)", "mean_from_the_starting_surface": {"r²SCAN+rVV10": -3.35, "RPBE": -2.9, "rev-vdW-DF2": -3.3, "HSE06": -3.1}, "methods_on_its_sign": "they agree"}, {"reaction": "HCl(g) → Cl(surface) + 1/2 H₂(g)", "mean_from_the_starting_surface": {"r²SCAN+rVV10": -1.08, "RPBE": -0.7, "rev-vdW-DF2": -1.02, "HSE06": -0.82}, "methods_on_its_sign": "they agree"}], "taking_off_an_atom": {"about": "The energy to take one atom of the surface into the gas, alone or with ligands from within 5 Å. PET-MAD-S ranked up to 12 unlike atoms that have enough within that reach, mostly with only their own and the nearest others, and DFT relaxed what the easiest of those left behind. That had no further search, so each value is an upper bound on its reaction's energy in this cell. A lone atom was taken from a modified site. Bonds and moves are net changes, since a like atom can drop into the hole. Only these products were tried.", "from_this_surface": [{"leaves_as": "InCl(g)", "its_unpaired_electrons_in_r²SCAN+rVV10": 0, "energy_eV": {"r²SCAN+rVV10": 1.85, "RPBE": 0.41, "rev-vdW-DF2": 1.26, "HSE06": 1.3}, "methods_on_the_sign": "they agree", "bonds_cut": {"In–P": 2, "In–Cl": 1}, "net_bonds_gained_by_the_rest": {"In–Cl": 1, "P–P": 1, "In–P": -1}, "its_ligands": "It had 1 of its 1 ligand already.", "atoms_tried": 6, "largest_move_of_the_rest_Å": 1.09}, {"leaves_as": "InCl₃(g)", "its_unpaired_electrons_in_r²SCAN+rVV10": 0, "energy_eV": {"r²SCAN+rVV10": 3.45, "RPBE": 2.06, "rev-vdW-DF2": 3.09, "HSE06": 2.75}, "methods_on_the_sign": "they agree", "bonds_cut": {"In–Cl": 3}, "its_ligands": "It had 1 of its 3 ligands, and took 2 from other atoms.", "atoms_tried": 5, "largest_move_of_the_rest_Å": 0.97}, {"leaves_as": "PCl₃(g)", "its_unpaired_electrons_in_r²SCAN+rVV10": 0, "energy_eV": {"r²SCAN+rVV10": 4.42, "RPBE": 2.56, "rev-vdW-DF2": 3.61, "HSE06": 3.81}, "methods_on_the_sign": "they agree", "bonds_cut": {"P–P": 3, "In–Cl": 4}, "net_bonds_gained_by_the_rest": {"In–In": 1, "In–P": 2, "P–P": 1}, "its_ligands": "It had none of its 3 ligands, and took 3 from other atoms.", "atoms_tried": 2, "largest_move_of_the_rest_Å": 1.7, "with_the_rest_in_its_lowest_known_form": {"about": "Another calculation reached a lower structure of the remaining atoms, by taking PCl₃ off the surface with added Cl (8 in the cell), in another structure of that surface. Getting there from this one may take several hops, which weren't calculated.", "energy_eV": {"r²SCAN+rVV10": 3.81, "RPBE": 2.34, "rev-vdW-DF2": 3.29, "HSE06": 3.13}}}], "from_the_starting_surface": [{"leaves_as": "In(g)", "its_unpaired_electrons_in_r²SCAN+rVV10": 1, "energy_eV": {"r²SCAN+rVV10": 5.54, "RPBE": 4.17, "rev-vdW-DF2": 4.62, "HSE06": 5.3}, "methods_on_the_sign": "they agree", "bonds_cut": {"In–P": 3}, "net_bonds_gained_by_the_rest": {"P–P": 2, "In–P": -2}, "atoms_tried": 2, "largest_move_of_the_rest_Å": 1.55, "with_the_rest_in_its_lowest_known_form": {"about": "Another calculation reached a lower structure of the remaining atoms, by taking InO off the surface with added O (1 in the cell). Getting there from this one may take several hops, which weren't calculated.", "energy_eV": {"r²SCAN+rVV10": 5.02, "RPBE": 3.9, "rev-vdW-DF2": 4.41, "HSE06": 4.75}}}]}, "the_modified_layer": {"about": "All in r²SCAN+rVV10, as means over each group. For the surface's own atoms, two numbers are the values before and after the modification. Bonds are judged by distance. A back bond joins two of the starting surface's atoms, other than H and terminal groups, and counts as broken once it's 25% longer or another atom has gone into it. ICOHP (more negative for a stronger covalent bond, and not a bond energy) and the bond order ICOBI come from our DFT code's own, still provisional projection, and compare only between bonds of the same elements. Bader's charges are left out where their basins are in doubt. Löwdin's depend on the projection, and show only trends.", "added_atoms": [{"atoms": "5 Cl, bonded to 1 In", "height_over_those_Å": 1.82, "Bader_charge_e": -0.61, "Löwdin_charge_e": -0.29, "Cl–In": {"length_Å": 2.371, "range_Å": [2.33, 2.41], "ICOHP_eV": -5.36, "ICOBI": 0.8}}, {"atoms": "2 Cl, bonded to 2 In", "height_over_those_Å": 0.78, "Bader_charge_e": -0.64, "Löwdin_charge_e": -0.23, "Cl–In": {"length_Å": 2.585, "range_Å": [2.52, 2.67], "ICOHP_eV": -3.43, "ICOBI": 0.5}}, {"atoms": "1 Cl, bonded to 2 In, with at least one of those over 0.6 Å above it", "height_over_those_Å": 0.42, "Bader_charge_e": -0.65, "Löwdin_charge_e": -0.28, "Cl–In": {"length_Å": 2.632, "range_Å": [2.45, 2.81], "ICOHP_eV": -3.37, "ICOBI": 0.52}}], "lowest_and_highest_added_atom_over_the_starting_top_Å": [-0.67, 2.0], "mean_distance_to_the_nearest_like_added_atom_Å": {"Cl": 3.72}, "the_surface's_atoms": [{"atoms": "6 In, bonded to 1 Cl of the added atoms", "rise_Å": 0.17, "Bader_charge_e": [0.9, 1.13], "change_of_Löwdin_charge_e": 0.1, "back_bonds_an_atom": {"before": 3.5, "kept": 3.0, "broken": 0.5}, "kept_back_bonds": {"to": "P", "length_Å": [2.538, 2.557], "ICOHP_eV": [-4.62, -4.41], "ICOBI": [0.831, 0.771]}}, {"atoms": "1 lifted In, bonded to 1 Cl of the added atoms", "rise_Å": 3.18, "Bader_charge_e": [0.87, 0.81], "change_of_Löwdin_charge_e": -0.01, "back_bonds_an_atom": {"before": 3.0, "kept": 0.0, "broken": 3.0}}, {"atoms": "2 In, bonded to 2 Cl of the added atoms", "rise_Å": 0.65, "Bader_charge_e": [0.87, 1.27], "change_of_Löwdin_charge_e": 0.15, "back_bonds_an_atom": {"before": 3.0, "kept": 2.0, "broken": 1.0}, "kept_back_bonds": {"to": "P", "length_Å": [2.514, 2.568], "ICOHP_eV": [-4.81, -4.28], "ICOBI": [0.883, 0.757]}}], "broken_back_bonds_in_the_cell": 8}, "levels_eV": {"about": "The edges are the highest filled and lowest empty levels on the mesh, from the vacuum over the top face. The whole slab's are often states of its untreated back, so the upper half's take only levels with a third or more of their weight above about the starting slab's middle, and can jump by 1 eV or more as a level crosses that share. They are a thin slab's, which may be surface states, and aren't the bulk's ionisation energy or electron affinity.", "edges": {"r²SCAN+rVV10": {"before": {"whole_slab": [-5.41, -4.01], "upper_half": [-5.41, -4.01]}, "after": {"whole_slab": [-6.42, -4.87], "upper_half": [-6.42, -4.87]}}, "HSE06": {"before": {"whole_slab": [-5.6, -3.83], "upper_half": [-5.6, -3.83]}, "after": {"whole_slab": [-6.66, -4.73], "upper_half": [-6.66, -4.73]}}}, "rise_of_the_vacuum_level_over_the_held_atoms'_potential": {"r²SCAN+rVV10": 0.95, "RPBE": 0.92, "rev-vdW-DF2": 0.89, "HSE06": 1.0}}, "other_structures": {"others_that_r²SCAN+rVV10_relaxed_to_within_0.01_to_0.2_eV_a_cell": 2, "some_with_other_sites_or_bonds (which needn't be the next lowest)": [{"r²SCAN+rVV10_energy_above_this_one_eV_a_cell": 0.37, "added_atoms": "4 Cl bonded to 1 In; 4 Cl bonded to 2 In. Broken bonds of the surface's own: 8. New ones: 6."}, {"r²SCAN+rVV10_energy_above_this_one_eV_a_cell": 0.44, "added_atoms": "4 Cl bonded to 1 In; 3 Cl bonded to 2 In; 1 Cl bonded to 1 In and 1 P. Broken bonds of the surface's own: 6. New ones: 4."}, {"r²SCAN+rVV10_energy_above_this_one_eV_a_cell": 3.08, "added_atoms": "4 Cl bonded to 1 In; 4 Cl bonded to 1 P. Broken bonds of the surface's own: 0."}]}, "structure": {"about": "Relaxed in r²SCAN+rVV10, in Cartesian Å, and without its 36 deepest atoms.", "cell": [[12.486, 0.0, 0.0], [0.0, 11.772, 0.0], [0.0, 0.0, 28.0]], "added": ["Cl 4.22 6.16 12.78", "Cl 7.68 5.50 12.64", "Cl 0.17 10.47 12.43", "Cl 8.61 10.42 12.39", "Cl 4.15 10.37 12.37", "Cl 10.33 7.34 10.39", "Cl 2.02 7.38 10.31", "Cl 6.16 7.24 10.11"], "others": ["In 2.26 8.51 13.31", "P 10.83 3.46 11.67", "P 1.73 3.43 11.66", "P 6.24 1.83 10.91", "In 9.03 5.11 10.78", "In 3.45 5.16 10.76", "P 0.03 4.52 10.75", "In 8.19 0.25 10.71", "In 4.31 0.28 10.59", "In 12.48 0.17 10.54", "P 10.41 1.64 10.46", "P 2.09 1.62 10.43", "In 6.27 2.86 8.62", "P 8.29 10.43 8.61", "P 4.17 10.41 8.57", "P 12.45 10.30 8.56", "P 0.02 4.20 8.52", "P 4.18 4.38 8.47", "P 8.35 4.36 8.45", "In 6.24 8.93 8.42", "In 10.31 8.91 8.42", "In 2.11 8.97 8.34", "In 10.36 2.82 8.23", "In 2.16 2.84 8.21"]}, "run_times": ["r²SCAN+rVV10 relaxation of the starting surface in our DFT code, with other functionals' single points (60 atoms): 1,436 s on 16 vCPUs (AMD EPYC 9755).", "r²SCAN+rVV10 relaxations of a gas in our DFT code, with other functionals' single points, 8 runs (1 to 4 atoms): 29 to 690 s each on 8 vCPUs (AMD EPYC, Intel Xeon).", "relaxations with the treatment undone, on the learned potential PET-MAD-S (1.6): 27 s on 16 vCPUs (AMD EPYC 9755).", "r²SCAN+rVV10 relaxations of the surfaces that products leave behind, in our DFT code, with other functionals' single points (59 atoms): 3,367 s on 16 vCPUs (AMD EPYC).", "HSE06 single points in our DFT code, from r²SCAN+rVV10's states (59 atoms): 3,872 s on 32 vCPUs (AMD EPYC 9755).", "basin hopping on the learned potentials PET-MAD-XS and PET-MAD-S (1.6), 5 runs (68 atoms): 614 to 1,575 s each on 16 vCPUs (AMD EPYC, Intel Xeon).", "random changes to structures, with no calculation: 5 s on 4 vCPUs (AMD EPYC).", "relaxations with a learned potential, and not DFT, 9 runs (68 atoms): 1 to 17 s each on one shared H100.", "r²SCAN+rVV10 relaxations of a coverage's candidates in our DFT code, with other functionals' single points, 3 runs (68 atoms): 1,164 to 2,544 s each on 16 vCPUs (AMD EPYC, AMD EPYC 9755).", "r²SCAN+rVV10 relaxations of the surfaces that products leave behind, in our DFT code, with other functionals' single points (64 atoms): 4,722 s on 32 vCPUs (AMD EPYC 9755).", "HSE06 single points in our DFT code, from r²SCAN+rVV10's states (68 atoms): 127 s on one H100.", "a look for atoms to remove, on the learned potential PET-MAD-S (1.6): 46 s on 32 vCPUs (AMD EPYC 9755)."]}